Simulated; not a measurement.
{"formula": "MoCo3Ni12", "space_group": "P4/mmm", "property": "altermagnetism and spin splitting", "method": {"name": "r²SCAN", "program": "dft", "known_error": "Its classing of a given order agreed with a second analysis for all 137 antiferromagnets in our tests, so it is as sure as the calculated order and structure."}, "notes": ["The remaining notes are on the crystal's structure and ground state.", "r²SCAN puts the magnetic metals Cr, Fe and Co too low in energy beside many of their compounds, so one that has been made can seem unstable, most of all where that element is among its competing phases.", "r²SCAN can give a metal moments that are too large, or that the real one lacks, and can choose the wrong order."], "caution": "The crystal's structure or ground state is in some doubt; see the notes after the results.", "structure": {"cell": {"a": 3.524, "c": 14.052}, "sites": [["Mo", "1a", 0, 0, 0], ["Co", "1b", 0, 0, 0.5], ["Co", "2g", 0, 0, 0.256], ["Ni", "1c", 0.5, 0.5, 0], ["Ni", "1d", 0.5, 0.5, 0.5], ["Ni", "2h", 0.5, 0.5, 0.2532], ["Ni", "4i", 0, 0.5, 0.1286], ["Ni", "4i", 0, 0.5, 0.3774]], "relaxed_in": "r²SCAN", "starting_structure": "a calculated one from the Alexandria database"}, "values": {"is_altermagnet": false, "largest_spin_moment_within_a_sphere_μB": 2.14}, "ground_state": {"method": "r²SCAN", "program": "dft", "energy_above_hull_meV_per_atom": 49, "magnetic_order": "antiferromagnetic", "kind_of_order_is_decided_in_this_method": false}, "notes_on_the_results": {"notes": ["In the calculated order, spins are parallel out to 7.05 Å, and opposed in all of the Ni3–Ni3 pairs at 7.11 Å and in all of the Co2–Co2 pairs at 7.19 Å. That leaves out the Ni atoms with smaller moments. An element's sites are numbered as they come in the structure. The real crystal's pattern can be another.", "It isn't an altermagnet, since a translation takes one spin's atoms to the other's, which makes the two spins' bands the same at every k-point. None of the orders that were searched is one.", "The remaining notes are on the crystal's structure and ground state.", "The magnetic order is undecided, since the lowest states are too close to rank with confidence."]}}